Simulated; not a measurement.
{"formula": "Sr7Sn3O2", "space_group": "Cmmm", "property": "Mössbauer parameters", "of": {"nucleus": "119Sn"}, "method": {"name": "r²SCAN", "program": "dft", "known_error": "In our tests its isomer shifts missed 27 measured ones by 0.12 mm/s on average, and its splittings were typically a quarter off, and too large for tin(II)."}, "notes": ["The parameters are for atoms at rest. Velocities are for the γ ray of 23.87 keV. The splitting has the sign of eQVzz, for the excited level's tabulated quadrupole moment Q of −132 mb (Stone, IAEA, INDC(NDS)-0833, 2021). A site's number counts its element's sites in the structure's order.", "The isomer shift is against CaSnO₃ or SnO₂, from the density at the nucleus by a straight line that is fitted to the measured shifts of 27 sites. How well it ranks similar crystals hasn't been tested.", "Spin–orbit coupling is left out, which can move the gradients at and beside Sn. In our tests it moved some heavy elements' by next to nothing, and Bi's in Bi₂Se₃ by over half."], "structure": {"cell": {"a": 5.206, "b": 25.895, "c": 5.052}, "sites": [["Sr", "2a", 0, 0, 0], ["Sr", "4i", 0, 0.2011, 0], ["Sr", "4i", 0, 0.3995, 0], ["Sr", "4j", 0, 0.0983, 0.5], ["Sn", "2c", 0.5, 0, 0.5], ["Sn", "4j", 0, 0.3074, 0.5], ["O", "4i", 0, 0.0994, 0]], "relaxed_in": "r²SCAN", "starting_structure": "a calculated one from the Alexandria database"}, "values": {"sites": {"Sn1": {"isomer_shift_mm_per_s": 1.76, "quadrupole_splitting_mm_per_s": -0.43, "Vzz_1e21_V_per_m2": 5.01, "asymmetry": 0.49, "Vzz_axis": "along b"}, "Sn2": {"isomer_shift_mm_per_s": 1.97, "quadrupole_splitting_mm_per_s": -1.72, "Vzz_1e21_V_per_m2": 19.7, "asymmetry": 0.56, "Vzz_axis": "along b"}}, "mean_isomer_shift_mm_per_s": 1.9}, "ground_state": {"method": "r²SCAN", "program": "dft", "energy_above_hull_meV_per_atom": 99, "magnetic_order": "none"}, "notes_on_the_results": {"notes": ["By Löwdin's projections, Sn1's valence shell holds 1.28 s and 3.24 p electrons, of which the p orbital along the axis of Vzz holds 1.04 electrons, and the two across it 1.10 each on average; Sn2's valence shell holds 1.35 s and 3.03 p electrons, of which the p orbital along the axis of Vzz holds 0.84 electrons, and the two across it 1.09 each on average. These counts move charge from anions to cations, so they compare only between sites with like neighbours, and to about 0.03 electron. In our tests such counts followed large changes of a gradient, but not always those of about 10%. In a few test crystals an s electron was worth about +3.6 mm/s of shift, and a p electron −0.4."]}, "run_times": {"this_property": ["r²SCAN single point with electric field gradients, 2 runs (12 atoms): 15 s (256 k-points) and 17 s (560 k-points) on 16 vCPUs (AMD EPYC).", "r²SCAN single point (12 atoms, 256 k-points): 16 s on 16 vCPUs (AMD EPYC).", "Together these used 13 vCPU-minutes."]}}